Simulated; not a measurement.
{"film": "amorphous In–Zn oxide (In:Zn = 5:1)", "defect": "one N in place of an O", "series": "N atoms in place of O in amorphous In–Zn oxide (In:Zn = 5:1), from site to site", "method": "Plane-wave PAW DFT in our DFT code, at the one k-point (¼, ¼, ¼) and at the film's own fixed lattice. r²SCAN found the structures, with the middle of a smooth cutoff at 330 eV in the searches and then at 540 eV. HSE06, DD-PBE0 and HISS are single points at those structures, at 510 eV. DD-PBE0 has 1/ε∞ = 0.244 of exact exchange, by the film's calculated ε∞, and HISS is a double range-separated hybrid. An even number of electrons was relaxed without spin, and then tested for a lower magnetic state in r²SCAN, but not in the hybrids. \"HSE06, relaxed\" is no single point, but has each structure converged again in HSE06. At each charge DFT relaxed starting structures about the site. Where a first round of those gave a form of the wanted sort, with an even number of electrons, a learned potential proposed more. The lowest form of that sort was taken, which needn't be the lowest in the cell. Where hops were searched, it then settled, step by step, into any lower minimum that it reaches with its charge kept, either over less than 0.2 eV or, if that minimum is no hop away, by a way no higher than its lowest hop. The film wasn't annealed about it. At −1 it's the ion N³⁻ at the chosen O's site, or within 2.5 Å of it. At 0 that N has one hole, and at +1 it's bonded to a neighbouring O, wherever the two then lie. A lone N with two holes, or one that is bonded to several O, wasn't searched. A single hole counts as trapped if two atoms have at least 0.45 of its spin in r²SCAN, by Hirshfeld's moments. r²SCAN tends to spread a hole, and to distort the film too little about it. It may find none where a hybrid would, and the hybrids' single points may bind one too weakly. That, or a missed form, would make the correlation energy U too low. A formation energy has the Fermi level at the same method's conduction edge, counts N from ½N₂ and O from ½O₂ at rest, and has Kumagai and Oba's correction for a charge's images. A level (q/q′) is the Fermi level at which those charges' lowest forms tie. Unless they say otherwise, levels are counted from the same method's conduction edge in the perfect cell, with its atoms at rest, so a positive one is in the band. The valence edge is that cell's highest filled level, and a level under it means that the holes would rather be in the band. Two charges' forms may lie at different places, and what is calculated from both then includes the energy of that move. The edges are from a 2×2×2 mesh through Γ. Electrons that spread over more than a quarter of the atoms are the band's, and give no value. Atoms' charges and spins, lengths and harmonic wavenumbers are r²SCAN's, the last with all but the defect's own atoms held. A free energy adds the ideal gases, those atoms' modes and an O₂'s spin states, less the chosen O's three modes for each O of the film that those atoms include or replace, and no other change in the film's vibrations or edges. To see whether the glass itself had relaxed, each of r²SCAN's forms was undone and relaxed, which can miss a gain. A form one hop away wasn't, and may include one. It's the end of a hop that was recorded, and others may end lower. In, Ga and Zn count as bonded to O, F or N within 2.65, 2.35 and 2.5 Å, and to Cl within 0.35 more. Two anions are bonded within 2.1 Å, or 2.3 with Cl. A metal's count of O leaves out an added O₂. Its bond to O is broken or made if it passes that length by 0.15 Å on both sides. Coordinates are in Å from the middle of the defect's anions, or from the O that has most of a lone hole, as are a form's distances to the chosen site and to other forms. The film's change leaves out any atom that is added or taken out, with its bonds.", "film's_making": "The film is modelled by 7 cubic, periodic and stoichiometric cells of 174 atoms, with no surface and no hydrogen of their own. A learned potential cooled each from a melt, at 30 K/ps from 1,900 to 700 K, at no pressure. Most compositions were cooled more slowly, but those like this one then tend to crystallise. 1 more of this film's cells was dropped for beginning to crystallise. r²SCAN relaxed the cells to zero pressure, though a cube keeps a shear stress of about 1 GPa, and aged them: it put a vacancy (neutral, and +2) or a proton at each O, or a hydride beside each metal atom, relaxed, undid that and relaxed again, and kept any form that was over 0.04 eV lower with no O–O or metal–metal bond. A wider search can still find lower ones. A sputtered or ALD film isn't made so, and its structure may differ.", "known_errors": "At 30 sites of ten such defects in three compositions, r²SCAN's search was repeated with up to twice the starts and other random shakes. Of their 55 forms, 51 kept their energy within 0.05 eV. The other four differed by 0.3 to 0.5 eV (20 to 35% of r²SCAN's mean gap), two each way, so a search can miss a lower form. In cells four times as large, relaxed again in r²SCAN at the lower cutoff and with no new search, 55 formation energies moved by 0.13 eV, and 39 levels by 0.12 (root mean squares; both about 9% of that gap). Those of charged added O, of two holes and of two trapped electrons moved by up to 0.5. At the same structures, 16 r²SCAN levels differed in VASP by 0.04 eV, and 47 formation energies by 0.08 (root mean squares; 3 and 6% of that gap). From each method's conduction edge, 27 two-electron levels of added O, and of N, F or Cl in an O's place, lay on average 0.60 eV higher in r²SCAN than in the RPA with G₀W₀'s edge, and 0.42 higher in HSE06 (20 and 14% of G₀W₀'s gap). DD-PBE0's and HISS's differed from the RPA's by 2 and 4% of it (root mean squares).", "lab_check": "No energy or level of this defect in an amorphous film was compared with a measurement, so those and their trends with composition are unchecked. In crystals, the enthalpies of making Zn₃N₂, GaN and InN from their metals' oxides and N₂, with O₂ given off, were compared with measured ones, at 298 K and with r²SCAN's harmonic modes. HSE06's were 8% too low (0.39 eV for each N; a root mean square), which misses our bar of 0.2 eV, DD-PBE0's 8%, r²SCAN's 6% and HISS's 3%. HSE06's changes between metals were off by 22% of the measured changes, within our bar of 50%. In crystalline ZnO, the (0/−1) level's depth under the conduction edge was compared with a measured optical threshold. HSE06's was 45% too shallow (0.95 eV), which misses our bar of 0.3 eV, r²SCAN's 72%, DD-PBE0's 30% and HISS's 27%, though a threshold can overstate a level's depth. There HSE06 puts most of the neutral form's hole on N, as is observed. The level's change between oxides is unchecked. HSE06's gap of amorphous InGaZnO₄ is 21% under measured ones, and DD-PBE0's and HISS's are 8 to 9% over.", "cell": {"atoms": "In60 Zn12 O102", "side_Å": 13.26, "film's_density_g/cm³": 6.63}, "site": "cell 7, site 101 (In3), an O that was chosen at random, apart from its cell's others, though its defect then led to a lower form of the cell", "that_O_in_the_perfect_film": {"its_metals_(and_how_many_O_each_has)": "In at 2.05 Å (5 O), In at 2.09 Å (5 O), In at 2.09 Å (5 O)", "Bader_charge_e": -1.3, "electron's_potential_energy_over_the_mean_at_O_eV": -0.34, "atoms_within_3.5_Å_of_it_xyz": "O 0.00 0.00 0.00; In -1.26 -1.21 -1.07; In -0.34 2.05 -0.22; In 1.25 -0.67 1.54; O 0.24 1.85 -2.34; O 2.03 1.16 2.05; O 2.51 -1.88 0.45; O -2.45 2.01 -0.54; Zn 1.74 0.63 -2.66; O 0.15 -1.89 2.72; O -1.82 -2.74 0.53; O -3.28 -0.65 -0.85; O -0.24 -2.94 -1.80"}, "cell's_gap_eV": {"r²SCAN": 0.73, "HSE06": 1.75, "DD-PBE0": 2.38, "HISS": 2.63, "HSE06, relaxed": 1.84}, "calculated_static_permittivity_in_the_correction": 15.4, "charges": [{"charge": "+1", "starting_structures": "33", "it_is": "N bonded to an O", "bonds": ["O–N at 1.591 Å"], "its_anions": [{"atom": "O", "its_metals_(and_how_many_O_each_has)": "Zn at 1.97 Å (4 O), In at 2.22 Å (5 O), In at 2.34 Å (5 O)", "Bader_charge_e": -0.93}, {"atom": "N", "its_metals_(and_how_many_O_each_has)": "In at 2.14 Å (4 O), In at 2.17 Å (5 O), In at 2.44 Å (5 O)", "Bader_charge_e": -0.91}], "from_the_chosen_site_Å": 2.78, "film's_change": {"furthest_move": "O by 2.65 Å", "move_over_0.5_Å": "22 O, 11 In and 3 Zn", "bonds_broken": "16 In–O and 4 Zn–O", "bonds_made": "17 In–O and 2 Zn–O"}, "its_own_atoms'_wavenumbers_cm⁻¹": [720, 521, 447, 404, 312, 244], "highest_filled_Kohn–Sham_level,_where_it's_over_the_valence_edge_and_lies_at_the_defect,_from_the_conduction_edge_eV": {"HSE06": -1.12, "DD-PBE0": -1.76, "HISS": -1.95, "HSE06, relaxed": -1.13}, "to_add_for_a_free_energy_eV": {"against": "1 bar of N₂ and 0.2 bar of O₂"}}, {"charge": "0", "starting_structures": "8, of which 2 shared their charge with a band, or had no bond to hold it and 5 spread the hole over many atoms", "its_anions": [{"atom": "N", "its_metals_(and_how_many_O_each_has)": "In at 2.09 Å (4 O), In at 2.13 Å (4 O), In at 2.13 Å (4 O)", "Bader_charge_e": -1.12, "spin": 0.82}], "atoms_with_at_least_0.1_of_the_hole's_spin": [{"atom": "N", "its_metals_(and_how_many_O_each_has)": "In at 2.09 Å (4 O), In at 2.13 Å (4 O), In at 2.13 Å (4 O)", "Bader_charge_e": -1.12, "spin": 0.82, "is_the_defect's_own_atom": true}], "from_the_chosen_site_Å": 0.07, "film's_change": {"furthest_move": "Zn by 0.06 Å"}}, {"charge": "−1", "starting_structures": "25", "it_is": "a nitride ion", "its_anions": [{"atom": "N", "its_metals_(and_how_many_O_each_has)": "Zn at 2.02 Å (3 O), In at 2.09 Å (4 O), In at 2.12 Å (4 O), In at 2.14 Å (4 O)", "Bader_charge_e": -1.53}], "from_the_chosen_site_Å": 0.56, "film's_change": {"furthest_move": "O by 1.02 Å", "move_over_0.5_Å": "2 O and 1 Zn", "bonds_broken": "1 In–O and 2 Zn–O", "bonds_made": "1 In–O"}, "its_own_atoms'_wavenumbers_cm⁻¹": [626, 584, 443], "of_which_the_images'_correction_in_r²SCAN_eV": 0.09, "to_add_for_a_free_energy_eV": {"against": "1 bar of N₂ and 0.2 bar of O₂", "100 °C": -0.04}}], "between_the_charges'_forms_in_r²SCAN_Å": {"+1 and 0": 2.7, "+1 and −1": 3.2, "0 and −1": 0.6}, "notes": ["Adding this defect and undoing it lowered the cell by 0.73 eV in r²SCAN, so the search began again from the lower cell, in which the chosen O may have moved, and all values are counted from that.", "At charge +1, in r²SCAN, the highest filled level lies over the conduction edge or within 0.3 eV of it, so in a larger cell the band may take its electrons."], "note_on_the_runs": "A run of rough relaxations has up to four, with the time of all and the steps of the longest.", "run_times": ["rough r²SCAN relaxations of a search, in our DFT code, 132 runs (174 atoms): 61 to 4,751 s each on 4 vCPUs (AMD EPYC, Intel Xeon).", "relaxations with a learned potential, and not DFT, 8 runs (174 atoms): 5 to 8 s each on one shared H100.", "r²SCAN relaxation and single point, in our DFT code, 8 runs (174 atoms): 212 to 415 s each on 8 vCPUs (AMD EPYC, Intel Xeon).", "single points in HSE06, DD-PBE0, HISS, with the search for lower states, in our DFT code, 4 runs (174 atoms): 43 to 105 s each on one H100.", "HSE06 relaxation and single point, in our DFT code, 4 runs (174 atoms): 23 to 58 s each on one H100.", "r²SCAN force constants by finite differences, in our DFT code, 3 runs (174 atoms): 249 to 443 s each on 8 vCPUs (AMD EPYC).", "the molecule N₂ in each method, with its modes, in our DFT code (2 atoms): 167 s on 8 vCPUs (AMD EPYC).", "the molecule O₂ in each method, in our DFT code (2 atoms): 76 s on one H200.", "rough r²SCAN relaxations of a search, in our DFT code (174 atoms): 8 s on one H200.", "single points in r²SCAN, HSE06, DD-PBE0, HISS, with the search for lower states, in our DFT code (174 atoms): 155 s on one H100.", "single points in HSE06, with the search for lower states, in our DFT code (174 atoms): 47 s on one H100.", "r²SCAN relaxation and single point, in our DFT code (174 atoms): 17 s on one H200."]}